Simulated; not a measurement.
{"series": "Loss of dmae from MCl2(dmae) as a radical, in the gas", "what_changes": "the central atom, M", "about": "These values are gathered from the members' own records, and the series may have further members that aren't given here. A pair of members is compared in the methods that have both. The methods disagree on it if two put it in opposite orders, each by more than any stated margin, and it's otherwise too close to tell if one is within that margin. Signs are counted likewise. A percentage is null where the mean size is within the margin. Agreement between methods doesn't show that they're right.", "quantities": [{"quantity": "the reaction's enthalpy at 298 K, in kJ/mol", "methods_and_checks": ["Single points, in Gaussian bases, on PBE0-D3(BJ) structures, with shared vibrational and spin–orbit terms. CCSD(T) is in a triple-zeta basis, with MP2's correction to quadruple zeta. A member may never have been made. The check that follows covers only the members that are marked as within it. On 36 measured main-group bond enthalpies (nearly all to H, halogens or alkyls, and none of them to Ga or In), ωB97M-V is off by a mean of 10 kJ/mol (3.1%), and passes the marks that were set beforehand."], "members": [{"member": "BCl2(dmae)", "ωB97M-V": 628.4, "PBE0-D3(BJ)": 588.2, "r²SCAN-D4": 557.0, "ωB97M(2)": 631.8, "CCSD(T)": 633.9}, {"member": "AlCl2(dmae)", "ωB97M-V": 603.3, "PBE0-D3(BJ)": 561.9, "r²SCAN-D4": 546.9, "ωB97M(2)": 603.2, "CCSD(T)": 613.6}, {"member": "GaCl2(dmae)", "note": "ωB97M-V's reaction energy is 29 kJ/mol below CCSD(T)'s 508 (both electronic), so the main value is unsure.", "ωB97M-V": 464.3, "PBE0-D3(BJ)": 436.2, "r²SCAN-D4": 421.8, "ωB97M(2)": 481.1, "CCSD(T)": 493.2}, {"member": "InCl2(dmae)", "ωB97M-V": 391.3, "PBE0-D3(BJ)": 357.7, "r²SCAN-D4": 343.9, "ωB97M(2)": 403.1, "CCSD(T)": 408.4}], "agreement": {"margin": 4.0, "all methods": {"on_each_member's_sign": {"agree": 4, "disagree": 0}, "on_each_pair's_order": {"agree": 6, "disagree": 0}}, "PBE0-D3(BJ) against ωB97M-V": {"on_each_member's_sign": {"agree": 4, "disagree": 0}, "on_each_pair's_order": {"agree": 6, "disagree": 0}, "mean_difference": -35.8, "mean_absolute_difference_as_percent_of_the_mean_size": 6.9, "mean_absolute_difference_in_changes_between_members_as_percent_of_their_mean_size": 5.5}, "r²SCAN-D4 against ωB97M-V": {"on_each_member's_sign": {"agree": 4, "disagree": 0}, "on_each_pair's_order": {"agree": 6, "disagree": 0}, "mean_difference": -54.4, "mean_absolute_difference_as_percent_of_the_mean_size": 10.4, "mean_absolute_difference_in_changes_between_members_as_percent_of_their_mean_size": 11.3}, "ωB97M(2) against ωB97M-V": {"on_each_member's_sign": {"agree": 4, "disagree": 0}, "on_each_pair's_order": {"agree": 6, "disagree": 0}, "mean_difference": 7.98, "mean_absolute_difference_as_percent_of_the_mean_size": 1.5, "mean_absolute_difference_in_changes_between_members_as_percent_of_their_mean_size": 7.0}, "CCSD(T) against ωB97M-V": {"on_each_member's_sign": {"agree": 4, "disagree": 0}, "on_each_pair's_order": {"agree": 6, "disagree": 0}, "mean_difference": 15.5, "mean_absolute_difference_as_percent_of_the_mean_size": 3.0, "mean_absolute_difference_in_changes_between_members_as_percent_of_their_mean_size": 9.1}}}]}